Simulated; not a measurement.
{"formula": "SnN2F4", "space_group": "P-1", "property": "relaxed structure and formation energy", "method": {"name": "r²SCAN+rVV10", "program": "dft", "known_error": "On crystals of molecules or chains in our tests, it missed measured formation enthalpies by 0.07 eV per atom and volumes by 3% on average; but in 131 F-rich crystals, r²SCAN+rVV10, mostly without a U, made every volume smaller than the measured one, by 6% on average. Its competing phases and elements may have used any of our builds. Put on one zero, their energies agreed within 0.13 meV per atom in nine of ten, but about one magnetic run in fifty ended in another state."}, "notes": ["A learned potential took the relaxation's first steps, and DFT finished it. No distortion of lower symmetry was looked for, except any that an order of spins or orbitals brings, so the crystal may be unstable against one.", "The values with spin–orbit coupling rest on a further run, with no atom moved. All the others leave it out.", "The hull is built from a list of measured and predicted phases of these elements, in the same method. Most of those were relaxed by a learned potential and then loosely by DFT, which in a few left the potential's cell as it was.", "A label such as F1 counts that element's sites, in the structure's order.", "The formation energy is relative to grey Sn, N₂ molecules and F₂ molecules.", "Our list of phases has no other structure of this formula, so none was compared.", "The gap of a halide in r²SCAN+rVV10 is typically 25 to 35% too narrow, by our tests."], "values": {"formation_energy_eV_per_atom": -1.849, "energy_above_hull_meV_per_atom": 73, "cohesive_energy_eV_per_atom": 4.22, "band_gap_eV": 4.67, "gap_is_direct": false, "least_direct_gap_eV": 5.08, "density_g_per_cm3": 3.38, "volume_Å3_per_atom": 15.64, "magnetic_order": "none", "formation_energy_with_spin_orbit_eV_per_atom": -1.846, "band_gap_with_spin_orbit_eV": 4.67, "least_direct_gap_with_spin_orbit_eV": 5.09, "dimensions_of_bonding": 1, "is_polar": false, "nearest_neighbours_Å": {"N–N": 1.09, "Sn–F": 1.89}, "neighbours": {"Sn": "6 F (2 at 1.89 and 4 at 2.07 Å) [SnF₆ octahedron, angles 74 to 106°]", "N": "1 N at 1.09 Å", "F1": "1 Sn at 1.89 Å", "F2": "2 Sn at 2.07 Å (106° apart)"}, "shortest_distances_of_other_pairs_Å": {"Sn–Sn": 3.3}, "lowest_mixture_of_other_formulas": [{"formula": "SnF4", "space_group": "I4/mmm", "share_of_atoms": 0.714, "formation_energy_eV_per_atom": -2.673, "structure_is_from": "the Materials Project"}, {"formula": "N2", "space_group": "P4_2/mnm", "share_of_atoms": 0.286, "formation_energy_eV_per_atom": -0.047, "structure_is_from": "the Materials Project"}], "energy_above_that_mixture_meV_per_atom": 73}, "structure": {"cell": {"a": 3.299, "b": 4.39, "c": 7.619, "alpha": 82.94, "beta": 88.68, "gamma": 89.61}, "sites": [["Sn", "1a", 0, 0, 0], ["N", "2i", 0.449, 0.6195, 0.494], ["F", "2i", 0.0066, 0.3712, 0.8455], ["F", "2i", 0.4919, 0.1358, 0.1343]], "relaxed_in": "r²SCAN+rVV10", "before_relaxation": {"source": "a calculated one from the Alexandria database", "space_group": "P-1", "cell": {"a": 3.353, "b": 4.745, "c": 8.042, "alpha": 87.69, "beta": 87.99, "gamma": 89.23}, "sites": [["Sn", "1a", 0, 0, 0], ["N", "2i", 0.468, 0.6149, 0.5047], ["F", "2i", 0.0071, 0.3211, 0.8485], ["F", "2i", 0.4868, 0.1583, 0.1255]]}}, "notes_on_the_results": {"notes": ["Through its 6 F, Sn shares edges with 2 Sn. That count leaves out N.", "The strongest bonds, judged by their lengths, form chains and separate N₂ groups, and the shortest contact between those is F–F at 2.73 Å. That joins two of one kind of part, and not parts of different kinds.", "No moments survive from a start with parallel spins.", "The band gap is indirect, from the zone-boundary point k = (0.5, 0.5, 0) to Γ. The least direct gap lies at the zone-boundary point k = (0, 0, 0.5). Here k is in the reciprocal axes of the conventional cell."]}, "run_times": {"relaxation_and_ground_state": ["The learned potential PET-MAD, first guess at the structure, which DFT may not use (7 atoms): 16 s on 4 vCPUs (AMD EPYC).", "r²SCAN+rVV10 single point, 2 runs (7 atoms): 8 s (60 k-points) and 15 s (80 k-points, spin-polarised) on 4 vCPUs (AMD EPYC).", "r²SCAN+rVV10 relaxation, 3 runs (7 atoms): from 8 s (96 k-points, 2 steps) to 11 s (336 k-points, 2 steps) on 16 vCPUs (AMD EPYC), summing to 30 s.", "r²SCAN+rVV10 single point with band energies (7 atoms, 96 k-points, bands at 299 k-points): 9 s on 16 vCPUs (AMD EPYC).", "r²SCAN+rVV10 single point with band energies (7 atoms, 96 k-points, bands at 36 k-points): 11 s on 4 vCPUs (AMD EPYC).", "r²SCAN+rVV10+SOC single point with band energies (7 atoms, 60 k-points, bands at 12 k-points): 5 s on 16 vCPUs (AMD EPYC).", "Together these used 15 vCPU-minutes."]}}